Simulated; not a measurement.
{"material": "Cr₃Si on AlN(0001)", "family": "contacts to nitride semiconductors", "design": {"semiconductor": "AlN", "face": "(0001)", "contact": "Cr3Si"}, "name": "Cr₃Si on AlN(0001)", "semiconductor": "AlN", "semiconductor_face": "(0001)", "contact": "Cr3Si", "contact_structure": "A15", "contact_space_group": "Pm-3n", "spin": "none, so any magnetic order is left out", "terminating_element": null, "segregated_element": null, "method": "Periodic cells of alternating semiconductor and contact, each with two interfaces and its own orientation of the contact, which takes the strain. The learned potential PET-MAD chose each cell's endings and arrangement. Our DFT code then relaxed all but the semiconductor's middle in r²SCAN (PAW, 480 eV). A barrier joins r²SCAN's Fermi level to the bulk's HSE06 band edges through the electrostatic potential in that middle, with spin–orbit coupling in the valence edge. It is the named face's, and the interface energy is the mean of that face's and the opposite one's. The interface energy is against the bulk semiconductor and the strained contact, whose strain energy is the learned potential's, at the chemical potentials given, which are in the middle of any range that is left free, and against the pure element for any added atoms. That with no reservoir has each cell at the potentials that favour it least, of those that the two crystals allow. A relaxation has settled once its forces are under 0.12 eV/Å and the next step promises under 0.03 eV, or once they are under 0.35 eV/Å and two steps have gained under 0.03 eV.", "check_against_measurements": {"summary": "This method failed its comparison with measurements on such contacts. Against published electron barriers of 13 contacts on GaN and AlN, it was 1.16 eV off (root mean square), though studies of n-type and p-type layers differ by more than that among themselves. Within one study, the difference between two contacts was 1.00 eV off, which is worse than the 0.42 eV of predicting none. AlGaN₂, BN, most compounds and interface energies are unchecked. That comparison came before the search was made to favour stoichiometric faces, and a rerun of most of its cases was still worse than predicting none. The calculated gaps of GaN and AlN are 3.15 and 5.61 eV, against a measured 3.43 (Liu et al., MRS Proceedings) and 6.02 (Physical Review B 82, 075208, 2010). So these values are this method's, and aren't known to be a real contact's.", "properties": {}}, "notes": ["with one cell, the barrier is that of the arrangement found, and another search could give a different one", "on this polar face the barrier is rough, as the potential's slope in the semiconductor's middle is followed in a straight line to the face", "every interface is clean and at 0 K; the search lets the outer 3 to 4 Å of each crystal mix, which for a reactive metal can take up most or all of the contact, as that may be only 11 Å thick", "the search is short and can miss the lowest arrangement, and the barriers have no image lowering or band bending", "the k-mesh is shifted to leave out the zone's centre, so states at a band's very edge aren't sampled; a negative barrier means that the Fermi level lies in the band, and its size is rough", "VASP supplied the band edges' small steps from the k-mesh to the true extrema, and the spin–orbit shift", "in choosing the cells, any more or less N than a stoichiometric face has was priced at whichever end of the semiconductor's range of chemical potentials favours it least", "the search could add or remove outer atoms, so the element that meets the contact needn't be the one that usually ends this face"], "electron_barrier_eV": 2.1, "hole_barrier_eV": 3.51, "hse06_band_gap_eV": 5.61, "interface_energy_J_per_m2": 3.07, "interface_energy_with_no_reservoir_J_per_m2": 3.12, "values_are": "means over the cells", "cells_without_a_result": 0, "barrier_standard_error_eV": 0.27, "barrier_standard_error_is": "from the 0.27 eV by which such a contact's cells usually scatter", "chemical_potentials_against_the_elements_eV": {"Al": -1.63, "N": -1.63, "Cr": -0.23, "Si": -0.7}, "cells": [{"contact_face": "(111)", "contact_strains_percent": [-1.9, -1.9], "area_angstrom2": 33.4, "formula": "Al36Cr29N36Si10", "electron_barrier_eV": 2.1, "hole_barrier_eV": 3.51, "interface_energy_J_per_m2": 3.07, "rough_electron_barrier_at_the_opposite_face_eV": 2.49, "k_mesh": [6, 6, 1], "largest_force_eV_per_angstrom": 0.037, "relaxation_settled": true, "thickest_mixed_layer_angstrom": 0.0, "contact_atoms": 39, "contact_atoms_over_3.6_angstrom_from_the_semiconductors": 28, "structure_from_the_learned_potential": {"lattice_angstrom": [[6.212, 0.0, 0.0], [-3.106, 5.38, 0.0], [-1.459, 1.142, 35.945]], "species": ["Cr", "Cr", "Cr", "Si", "Cr", "Cr", "Cr", "Si", "Cr", "Cr", "Cr", "Si", "N", "N", "N", "N", "Al", "Al", "Al", "Al", "N", "N", "N", "N", "Al", "Al", "Al", "Al", "N", "N", "N", "N", "Al", "Al", "Al", "Al", "N", "N", "N", "N", "Al", "Al", "Al", "Al", "N", "N", "N", "N", "Al", "Al", "Al", "Al", "N", "N", "N", "N", "Al", "Al", "Al", "Al", "N", "N", "N", "N", "Al", "Al", "Al", "Al", "N", "N", "N", "N", "Al", "Al", "Al", "Al", "N", "N", "N", "N", "Al", "Al", "Al", "Al", "Cr", "Cr", "Si", "Cr", "Cr", "Cr", "Si", "Cr", "Cr", "Cr", "Si", "Cr", "Cr", "Cr", "Si", "Cr", "Cr", "Cr", "Si", "Cr", "Cr", "Cr", "Si", "Cr", "Cr", "Cr", "Si"], "cartesian_positions_angstrom": [[3.122, 4.476, -14.971], [0.768, 3.122, -14.971], [3.881, 0.458, -14.97], [1.554, 0.893, -14.328], [-0.814, 4.086, -13.615], [3.08, 2.62, -13.611], [-0.708, 1.351, -13.612], [1.556, 4.478, -13.15], [-2.606, 5.325, -12.198], [2.906, 0.456, -12.2], [1.257, 2.276, -12.2], [-1.553, 2.692, -11.894], [1.502, 2.667, -10.284], [-3.063, 5.34, -10.281], [3.118, 0.051, -10.282], [4.66, 2.687, -10.15], [1.553, 4.479, -9.752], [0.011, 1.738, -9.632], [-1.512, 4.516, -9.632], [3.056, 1.807, -9.632], [1.553, 4.481, -7.825], [3.097, 1.801, -7.767], [-1.541, 4.485, -7.767], [-0.003, 1.78, -7.767], [1.544, 2.699, -7.167], [3.119, 0.001, -7.167], [3.1, 5.365, -7.168], [4.658, 2.689, -7.161], [-0.002, -0.006, -5.281], [-1.553, 2.689, -5.278], [3.111, -0.0, -5.281], [1.55, 2.692, -5.281], [1.553, 4.482, -4.668], [3.104, 1.794, -4.674], [-1.551, 4.482, -4.674], [-0.001, 1.79, -4.674], [1.553, 4.483, -2.781], [3.106, 1.793, -2.781], [-1.553, 4.483, -2.781], [0.0, 1.793, -2.781], [0.0, 0.0, -2.193], [-1.553, 2.69, -2.193], [3.106, 0.0, -2.193], [1.553, 2.69, -2.193], [0.0, 0.0, -0.294], [-1.553, 2.69, -0.294], [3.106, 0.0, -0.294], [1.553, 2.69, -0.294], [1.553, 4.483, 0.294], [3.106, 1.793, 0.294], [-1.553, 4.483, 0.294], [0.0, 1.793, 0.294], [1.553, 4.483, 2.193], [3.106, 1.793, 2.193], [-1.553, 4.483, 2.193], [0.0, 1.793, 2.193], [0.0, 0.0, 2.781], [-1.553, 2.69, 2.781], [3.106, 0.0, 2.781], [1.553, 2.69, 2.781], [0.004, 0.004, 4.701], [-1.552, 2.681, 4.691], [3.106, 0.004, 4.69], [1.548, 2.691, 4.692], [1.551, 4.485, 5.252], [3.101, 1.798, 5.261], [-1.546, 4.473, 5.248], [0.001, 1.798, 5.273], [-1.538, 4.455, 7.153], [1.552, 4.492, 7.163], [3.09, 1.807, 7.182], [0.005, 1.802, 7.228], [-3.082, 5.352, 7.688], [3.098, 0.005, 7.719], [4.636, 2.684, 7.758], [1.561, 2.726, 7.762], [-3.023, 5.33, 9.578], [3.085, 0.011, 9.608], [4.614, 2.633, 9.726], [1.546, 2.769, 9.735], [0.023, 1.72, 10.05], [1.586, 4.673, 10.278], [-1.495, 4.463, 10.306], [3.021, 1.725, 10.346], [1.156, 2.937, 11.959], [4.844, 2.386, 11.968], [3.223, 3.979, 12.576], [4.667, 0.324, 13.003], [2.391, 1.575, 13.101], [-0.574, 4.232, 13.166], [0.082, 1.959, 13.863], [3.956, 2.509, 14.458], [1.66, 3.826, 14.462], [-2.185, 5.148, 14.5], [3.222, 0.253, 15.093], [1.657, 2.036, 15.769], [-0.668, 3.382, 15.766], [5.524, 0.68, 15.775], [3.205, 3.829, 16.429], [3.974, 1.582, 17.077], [1.659, 0.239, 17.077], [0.868, 4.282, 17.074], [0.096, 2.032, 17.723], [-1.466, 3.83, 18.383], [2.43, 5.163, 18.383], [2.43, 2.492, 18.385], [3.204, 0.243, 19.037], [0.875, 3.377, 19.68], [4.754, 2.038, 19.681], [0.868, 0.685, 19.681], [3.201, 3.828, 20.378]]}, "structure_relaxed_in_r2scan": {"lattice_angstrom": [[6.212, 0.0, 0.0], [-3.106, 5.38, 0.0], [-1.449, 1.142, 35.971]], "species": ["Cr", "Cr", "Cr", "Si", "Cr", "Cr", "Cr", "Si", "Cr", "Cr", "Cr", "Si", "N", "N", "N", "N", "Al", "Al", "Al", "Al", "N", "N", "N", "N", "Al", "Al", "Al", "Al", "N", "N", "N", "N", "Al", "Al", "Al", "Al", "N", "N", "N", "N", "Al", "Al", "Al", "Al", "N", "N", "N", "N", "Al", "Al", "Al", "Al", "N", "N", "N", "N", "Al", "Al", "Al", "Al", "N", "N", "N", "N", "Al", "Al", "Al", "Al", "N", "N", "N", "N", "Al", "Al", "Al", "Al", "N", "N", "N", "N", "Al", "Al", "Al", "Al", "Cr", "Cr", "Si", "Cr", "Cr", "Cr", "Si", "Cr", "Cr", "Cr", "Si", "Cr", "Cr", "Cr", "Si", "Cr", "Cr", "Cr", "Si", "Cr", "Cr", "Cr", "Si", "Cr", "Cr", "Cr", "Si"], "cartesian_positions_angstrom": [[3.114, 4.481, -14.934], [0.765, 3.133, -14.935], [3.881, 0.462, -14.932], [1.553, 0.899, -14.323], [-0.866, 4.097, -13.613], [3.097, 2.587, -13.612], [-0.682, 1.39, -13.613], [1.551, 4.485, -13.096], [-2.598, 5.328, -12.186], [2.887, 0.462, -12.184], [1.258, 2.281, -12.186], [-1.549, 2.69, -11.89], [1.486, 2.672, -10.253], [-3.056, 5.33, -10.253], [3.123, 0.068, -10.252], [4.66, 2.69, -10.137], [1.553, 4.484, -9.755], [0.003, 1.73, -9.636], [-1.5, 4.516, -9.634], [3.05, 1.823, -9.635], [1.553, 4.483, -7.799], [3.096, 1.806, -7.744], [-1.536, 4.484, -7.743], [-0.006, 1.778, -7.744], [1.541, 2.7, -7.173], [3.121, 0.005, -7.173], [3.103, 5.364, -7.173], [4.659, 2.689, -7.164], [-0.001, -0.006, -5.27], [-1.553, 2.69, -5.265], [3.111, 0.002, -5.27], [1.549, 2.693, -5.27], [1.553, 4.483, -4.678], [3.104, 1.795, -4.684], [-1.55, 4.483, -4.684], [-0.001, 1.79, -4.684], [1.553, 4.483, -2.781], [3.106, 1.793, -2.781], [-1.553, 4.483, -2.781], [0.0, 1.793, -2.781], [0.0, 0.0, -2.193], [-1.553, 2.69, -2.193], [3.106, 0.0, -2.193], [1.553, 2.69, -2.193], [0.0, 0.0, -0.294], [-1.553, 2.69, -0.294], [3.106, 0.0, -0.294], [1.553, 2.69, -0.294], [1.553, 4.483, 0.294], [3.106, 1.793, 0.294], [-1.553, 4.483, 0.294], [0.0, 1.793, 0.294], [1.553, 4.483, 2.193], [3.106, 1.793, 2.193], [-1.553, 4.483, 2.193], [0.0, 1.793, 2.193], [0.0, 0.0, 2.781], [-1.553, 2.69, 2.781], [3.106, 0.0, 2.781], [1.553, 2.69, 2.781], [0.003, 0.003, 4.688], [-1.553, 2.68, 4.679], [3.105, 0.004, 4.682], [1.548, 2.691, 4.681], [1.552, 4.483, 5.263], [3.099, 1.8, 5.274], [-1.548, 4.47, 5.257], [0.001, 1.797, 5.285], [-1.54, 4.448, 7.145], [1.553, 4.492, 7.157], [3.085, 1.81, 7.179], [0.004, 1.798, 7.209], [-3.079, 5.349, 7.716], [3.094, 0.002, 7.73], [4.639, 2.676, 7.794], [1.552, 2.727, 7.8], [-3.013, 5.314, 9.583], [3.081, 0.01, 9.591], [4.621, 2.614, 9.727], [1.525, 2.779, 9.745], [0.027, 1.687, 10.114], [1.58, 4.707, 10.308], [-1.477, 4.45, 10.339], [3.012, 1.716, 10.35], [1.172, 2.953, 11.927], [4.829, 2.385, 11.953], [3.231, 3.978, 12.62], [4.699, 0.338, 13.024], [2.362, 1.545, 13.125], [-0.552, 4.273, 13.161], [0.086, 1.99, 13.862], [3.946, 2.478, 14.46], [1.66, 3.834, 14.48], [-2.168, 5.17, 14.508], [3.232, 0.257, 15.104], [1.66, 2.046, 15.788], [-0.67, 3.389, 15.791], [5.534, 0.693, 15.786], [3.21, 3.833, 16.437], [3.98, 1.588, 17.093], [1.667, 0.241, 17.103], [0.875, 4.288, 17.096], [0.104, 2.038, 17.738], [-1.459, 3.835, 18.409], [2.438, 5.171, 18.416], [2.439, 2.497, 18.414], [3.21, 0.246, 19.079], [0.879, 3.383, 19.698], [4.762, 2.038, 19.7], [0.879, 0.696, 19.7], [3.209, 3.834, 20.413]]}}], "notes_on_the_results": {"notes": ["the search could add or remove atoms at the chemical potentials given, as if from a reservoir, and the interface energy includes what that gained; had the two crystals been their only source, with pure elements left over, the same cells would give 3.12 J/m², or less if those elements reacted in turn"]}, "run_times": ["structure search with the learned potential PET-MAD (111 atoms): 728 s on 16 vCPUs (AMD EPYC).", "r²SCAN relaxation in our DFT code (111 atoms): 212 s on 16 vCPUs (AMD EPYC).", "r²SCAN single point in our DFT code (111 atoms): 904 s on 16 vCPUs (AMD EPYC)."]}